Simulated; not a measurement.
{"conductor": "WC (WC type)", "space_group": "P-6m2 (187)", "shape": "a free-standing wire along [0001]", "atoms_in_the_bare_cut's_repeat": "W27C27", "nominal_diameter_nm_at_r²SCAN's_lattice": 1.59, "series": ["The wires of WC (WC type) along [0001]"], "about": "The ballistic conductance counts the channels that are open along the current, with the atoms at rest. It's the most that this perfect periodic structure could pass, with ideal contacts, and isn't a resistivity: a real line conducts far less once it's longer than a mean free path, and roughness can scatter its surface's states most.", "method": "Plane-wave PAW DFT in VASP, in r²SCAN, PBEsol and RPBE, at 450 eV, with the datasets C and W_sv, about 11 Å of vacuum and no dipole correction. The structure is r²SCAN's, and in PBEsol and RPBE it's scaled evenly to that method's own bulk volume, without being relaxed again. The self-consistent run, which gives the work function, has a Gaussian smearing of 0.06 eV, and k-points that span 60 Å or more. In its fixed potential we took the bands and their slopes at 82 k-points in r²SCAN, on a mesh that is 3 times as fine near the Fermi level. Our own script then continued each level linearly across its cell of that mesh, found the chemical potential at 300 K, and averaged the number of open channels over the electrons' energies. The bulk's values are calculated likewise, along the same direction. The nominal diameter and cross-section are those of a cylinder that holds the conductor's atoms at the bulk's mean volume for an atom. The excess energy is at 0 K, over as much of the bulk crystal as its atoms make. 1 fΩ m² is 10⁻¹⁵ Ω m², and one quantum is 77.5 µS.", "structure_found_by": "Of the round cuts of about this diameter through the crystal, we took the one that breaks the fewest bonds for its girth and keeps near the formula, by a count of bonds and not by DFT. It keeps r²SCAN's bulk lattice along its axis, in the shortest repeat. PBEsol relaxed all its atoms, both as cut and from a shaken start with no symmetry. The shaken one ended no lower, to within 14 meV, so r²SCAN then relaxed the other. Longer repeats and other packings weren't searched, so it needn't be the lowest form, and a real wire might reconstruct or break up. r²SCAN's relaxation has 0.1 eV of smearing, and k-points that span 40 Å or more. With those it also tried a start with parallel moments and one with mixed signs. The cell is 0.089 eV lower with moments, so it was relaxed again with them, and the other methods start from those. Each method's final run also started from larger moments, whose state is taken, with no further relaxation, if it's over 3 meV lower. Another magnetic order may be lower still.", "tests": "Our sums gave free electrons' exact conductance within 1% in one, two and three dimensions, but they can miscount at a node or a small gap, usually upwards, unless the mesh there is very fine. Several metals' bulk conductances are within about 1% of those that a second code, our DFT code, gave by another method, and CoSi's and CuAl2's within 3%. A finer mesh moved most tested bulks' by at most about 1%. In six wires, of Cu, Ru, Mo, NiAl, CoSi and NbAs, a cutoff of 600 eV, 5 Å more vacuum or denser k-points in the self-consistent run moved r²SCAN's conductance by at most 1.3%, its excess energy by 0.2% and its work function by 0.09 eV (2%). Two other settings matter more. ", "lab_check": "The conductance hasn't been checked against measurements. The work functions missed our check, on 24 clean faces of ten elements, in films of 1.5 nm or more, against Derry, Kern and Worth's recommended values (as arXiv:1902.07811 quotes them). On average r²SCAN's were 0.28 eV (5.9%) off, PBEsol's 0.20 eV (4.2%) and RPBE's 0.41 eV (8.7%), mostly too low, where our mark was 5%. Their changes between faces were 38 to 43% off, against a mark of 35%, though about 89% had the right sign.", "doubts": ["Some of these results are doubtful; see the notes after them."], "results": {"r²SCAN": {"ballistic_conductance_along": {"[0001]": {"in_quanta_of_2e2_over_h": 11.1, "per_area_of_the_cross_section_per_fOhm_m2": 0.431, "the_bulk's_per_fOhm_m2": 0.221, "over_the_bulk's": 1.95, "quanta_with_the_chemical_potential_shifted_by_eV": {"-0.2": 14.4, "-0.1": 12.1, "+0.1": 12.7, "+0.2": 16.0}, "percent_in_the_up_spin": 52, "conductivity_over_the_bulk's_if_all_states_had_one_lifetime": 1.26}}, "density_of_states_at_the_chemical_potential_per_eV_and_atom_of_the_conductor": 0.297, "the_bulk's_density_of_states": 0.135, "work_function_eV": 5.05, "excess_energy_eV_per_atom": 0.617, "excess_energy_per_nominal_surface_J_m2": 3.76, "moments_in_the_atoms'_spheres_muB": {"least": -0.25, "most": 0.36, "sum": 0.62}}, "PBEsol": {"lengths_scaled_by": 0.9952, "ballistic_conductance_along": {"[0001]": {"in_quanta_of_2e2_over_h": 21.4, "per_area_of_the_cross_section_per_fOhm_m2": 0.84, "the_bulk's_per_fOhm_m2": 0.245, "over_the_bulk's": 3.43, "quanta_with_the_chemical_potential_shifted_by_eV": {"-0.2": 20.9, "-0.1": 20.4, "+0.1": 18.9, "+0.2": 19.9}, "conductivity_over_the_bulk's_if_all_states_had_one_lifetime": 2.1}}, "density_of_states_at_the_chemical_potential_per_eV_and_atom_of_the_conductor": 0.688, "the_bulk's_density_of_states": 0.15, "work_function_eV": 5.17, "excess_energy_eV_per_atom": 0.635, "excess_energy_per_nominal_surface_J_m2": 3.91, "moments_in_the_atoms'_spheres_muB": "none"}, "RPBE": {"lengths_scaled_by": 1.0065, "ballistic_conductance_along": {"[0001]": {"in_quanta_of_2e2_over_h": 17.5, "per_area_of_the_cross_section_per_fOhm_m2": 0.672, "the_bulk's_per_fOhm_m2": 0.229, "over_the_bulk's": 2.94, "quanta_with_the_chemical_potential_shifted_by_eV": {"-0.2": 18.7, "-0.1": 19.6, "+0.1": 17.5, "+0.2": 17.2}, "percent_in_the_up_spin": 51, "conductivity_over_the_bulk's_if_all_states_had_one_lifetime": 1.87}}, "density_of_states_at_the_chemical_potential_per_eV_and_atom_of_the_conductor": 0.601, "the_bulk's_density_of_states": 0.151, "work_function_eV": 4.94, "excess_energy_eV_per_atom": 0.546, "excess_energy_per_nominal_surface_J_m2": 3.28, "moments_in_the_atoms'_spheres_muB": {"least": -0.1, "most": 0.14, "sum": 0.37}}}, "agreement_on_the_conductance_per_area": {"[0001]": {"range_across_methods_as_percent_of_their_mean": 63, "it_is": "above the bulk's in every method"}}, "inside_the_wire": {"about": "In r²SCAN. The shares of the conductance along [0001] weigh each state by its projections on the atoms' spheres, which favour d orbitals.", "a_bond_joins_atoms_of_the_ideal_cut_within_A": 2.64, "percent_of_the_bulk's_bonds_lost": 11, "mean_change_in_a_bond's_length_percent": -1.3, "widest_distance_across_between_nuclei_A": 14.4, "percent_of_atoms_that_lost_a_bond": 33, "percent_of_the_conductance_on_those": 64}, "structure_in_r²SCAN": {"repeat_A": [[2.8405, 0.0, 0.0]], "currents'_directions": {"[0001]": [1.0, 0.0, 0.0]}, "atoms_A": [["W", 0.0, 6.426, 9.45], ["C", 1.42, 4.97, 10.288], ["W", 0.0, 4.971, 11.968], ["C", 1.42, 7.882, 10.288], ["C", 1.42, 6.425, 12.809], ["W", 0.0, 7.879, 11.967], ["W", 0.0, 3.511, 9.446], ["C", 1.42, 6.426, 7.777], ["C", 1.42, 3.523, 12.804], ["W", 0.0, 9.339, 9.446], ["W", 0.0, 6.425, 14.493], ["C", 1.42, 9.328, 12.804], ["W", 0.0, 4.981, 6.923], ["C", 1.42, 3.52, 7.768], ["W", 0.0, 7.87, 6.923], ["C", 1.42, 2.062, 10.293], ["W", 0.0, 2.06, 11.98], ["C", 1.42, 9.33, 7.767], ["W", 0.0, 3.505, 14.482], ["C", 1.42, 10.788, 10.294], ["C", 1.42, 4.967, 15.324], ["W", 0.0, 10.79, 11.98], ["C", 1.42, 7.883, 15.325], ["W", 0.0, 9.345, 14.482], ["C", 1.42, 5.004, 5.226], ["W", 0.0, 2.031, 6.934], ["C", 1.42, 7.846, 5.223], ["W", 0.0, 0.598, 9.421], ["C", 1.42, 0.598, 12.848], ["W", 0.0, 10.813, 6.933], ["C", 1.42, 2.022, 15.315], ["W", 0.0, 12.252, 9.426], ["W", 0.0, 6.424, 4.469], ["C", 1.42, 0.773, 7.863], ["W", 0.0, 4.99, 17.028], ["C", 1.42, 12.251, 12.851], ["W", 0.0, 7.86, 17.03], ["C", 1.42, 10.826, 15.31], ["W", 0.0, 0.661, 14.456], ["C", 1.42, 12.074, 7.867], ["W", 0.0, 3.494, 4.525], ["C", 1.42, 2.277, 5.314], ["W", 0.0, 9.353, 4.523], ["C", 1.42, -0.685, 10.439], ["C", 1.42, 10.572, 5.313], ["W", 0.0, -0.76, 11.887], ["C", 1.42, 6.426, 17.656], ["W", 0.0, 12.192, 14.459], ["W", 0.0, 2.175, 16.972], ["C", 1.42, 13.535, 10.444], ["C", 1.42, 3.467, 17.631], ["W", 0.0, 13.61, 11.896], ["C", 1.42, 9.386, 17.628], ["W", 0.0, 10.679, 16.968]], "their_moments_muB": [0.0, 0.0, 0.01, 0.0, 0.0, 0.0, 0.0, 0.0, 0.0, -0.01, 0.0, 0.0, -0.01, 0.0, 0.0, 0.0, 0.0, -0.01, 0.0, -0.01, 0.0, 0.0, 0.0, -0.01, 0.0, 0.04, 0.0, 0.01, 0.0, 0.07, 0.0, 0.07, -0.22, -0.09, 0.01, 0.0, 0.04, 0.0, 0.33, -0.14, 0.33, -0.06, 0.33, 0.04, -0.07, -0.27, -0.09, -0.22, -0.27, -0.07, 0.04, 0.33, -0.06, 0.33]}, "notes_on_the_results": {"doubts": ["It has moments in r²SCAN, unlike the bulk in these runs. r²SCAN tends to overestimate a metal's moments, so they may be too large or spurious.", "The methods differ by over half on the largest moment, which is part of their spread."]}, "run_times": ["r²SCAN relaxation of a bulk crystal, in VASP, 2 runs (2 atoms): 16 to 41 s each on 16 vCPUs (AMD EPYC, Intel Xeon).", "r²SCAN bands of a bulk crystal, in VASP (2 atoms): 1,062 s on 16 vCPUs (AMD EPYC).", "PBEsol relaxation of a bulk crystal, in VASP, 2 runs (2 atoms): 11 to 50 s each on 16 vCPUs (AMD EPYC, Intel Xeon).", "PBEsol bands of a bulk crystal, in VASP (2 atoms): 257 s on 16 vCPUs (AMD EPYC).", "RPBE relaxation of a bulk crystal, in VASP, 2 runs (2 atoms): 10 to 38 s each on 16 vCPUs (AMD EPYC, Intel Xeon).", "RPBE bands of a bulk crystal, in VASP (2 atoms): 310 s on 16 vCPUs (AMD EPYC).", "PBEsol relaxation of a wire, in VASP, 2 runs (54 atoms): 2,806 to 4,578 s each on 32 vCPUs (AMD EPYC, Intel Xeon).", "r²SCAN relaxation of a wire, in VASP, 2 runs (54 atoms): 2,329 to 30,896 s each on 32 vCPUs (AMD EPYC, Intel Xeon).", "r²SCAN single point of a wire, in VASP, 3 runs (54 atoms): 4,834 to 25,728 s each on 32 vCPUs (AMD EPYC, Intel Xeon).", "r²SCAN bands of a wire, in VASP (54 atoms): 22,345 s on 32 vCPUs (Intel Xeon).", "r²SCAN single point of a bulk crystal, in VASP (2 atoms): 24 s on 16 vCPUs (Intel Xeon).", "PBEsol bands of a wire, in VASP (54 atoms): 13,451 s on 32 vCPUs (AMD EPYC).", "PBEsol single point of a wire, in VASP (54 atoms): 2,418 s on 32 vCPUs (Intel Xeon).", "PBEsol single point of a bulk crystal, in VASP (2 atoms): 12 s on 16 vCPUs (Intel Xeon).", "RPBE bands of a wire, in VASP (54 atoms): 27,395 s on 32 vCPUs (Intel Xeon).", "RPBE single point of a wire, in VASP (54 atoms): 2,158 s on 32 vCPUs (AMD EPYC).", "RPBE single point of a bulk crystal, in VASP (2 atoms): 14 s on 16 vCPUs (AMD EPYC)."]}